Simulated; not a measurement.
{"formula": "AuAsOS", "space_group": "P2_1", "property": "effective masses", "method": {"name": "r²SCAN without spin–orbit coupling or phonons, as the bare bands' conductivity masses, averaged over each edge's carriers at 300 K", "program": "The DFT code and BoltzTraP2 26.3.1", "known_error": "We have no test on bands as narrow as its holes', whose masses depend strongly on the functional, and whose real carriers often hop as small polarons, while in our tests the electrons' masses of 12 semiconductors were 8% off HSE06's."}, "notes": ["A carrier's mass is the harmonic mean over directions.", "The distance to the next band is the least at one k-point, among the states within 0.1 eV of the edge.", "Spin–orbit coupling on its heavy atoms can change the masses markedly.", "Coordinates of k are in the reciprocal axes of the conventional cell.", "The remaining notes are on the crystal's structure and ground state.", "In our tests on compounds of Rh, Ir, Pd, Pt or Au with oxygen or a halogen, the gap in r²SCAN was typically 30 to 50% narrower than HSE06's, which may itself be too wide.", "With spin–orbit coupling a gap in r²SCAN is usually too narrow, so it needn't be nearer the real one than the gap without."], "caution": "Some of these results are doubtful; see the notes after them.", "structure": {"cell": {"a": 6.607, "b": 4.559, "c": 12.325, "beta": 98.16}, "sites": [["Au", "2a", 0.0544, 0, 0.1866], ["Au", "2a", 0.3406, 0.2102, -0.0003], ["As", "2a", 0.0335, 0.7502, 0.5926], ["As", "2a", 0.452, 0.3899, 0.7046], ["O", "2a", 0.0804, -0.077, 0.466], ["O", "2a", 0.2971, 0.6286, 0.6151], ["S", "2a", 0.2229, 0.2003, 0.8141], ["S", "2a", 0.3598, 0.2465, 0.1874]], "relaxed_in": "r²SCAN", "starting_structure": "a calculated one from the Open Quantum Materials Database"}, "values": {"electron_mass_mₑ": 0.98, "electron_masses_by_direction_mₑ": {"at 14° from [10−1]": 0.66, "at 20° from [101]": 1.1, "along b": 1.5}, "electron_density_of_states_mass_mₑ": 2.4, "effective_density_of_conduction_states_at_300_K_per_cm3": 9.2e+19, "conduction_bottom_at": "near k = (0.12, 0, −0.35)", "distance_to_the_next_conduction_band_eV": 0.0, "hole_mass_mₑ": 3.5, "hole_masses_by_direction_mₑ": {"along b": 2.7, "at 5° from a": 3.0, "at 5° from the normal to the ab plane": 6.4}, "hole_density_of_states_mass_mₑ": 4.6, "effective_density_of_valence_states_at_300_K_per_cm3": 2.5e+20, "valence_top_at": "zone-boundary point k = (0, 0, 0.5)", "distance_to_the_next_valence_band_eV": 0.34}, "ground_state": {"method": "r²SCAN", "program": "dft", "energy_above_hull_meV_per_atom": 65, "magnetic_order": "none"}, "notes_on_the_results": {"notes": ["HSE06 puts the valence top at zone-boundary point k = (0.5, 0, −0.5), so the holes' masses may differ from these.", "The remaining notes are on the crystal's structure and ground state.", "The crystal's relaxation moved far from the starting structure."]}, "run_times": {"this_property": ["r²SCAN single point with band energies, 6 runs (16 atoms, 32 k-points): from 14 s (bands at 48 k-points) to 47 s (bands at 320 k-points) on 16 vCPUs (AMD EPYC), summing to 3.4 min.", "r²SCAN single point with band energies (16 atoms, 32 k-points, bands at 1 k-point): 15 s on 4 vCPUs (AMD EPYC).", "BoltzTraP2, band interpolation and Boltzmann transport (16 atoms, 5 bands, 825 irreducible k-points): 32 s on 4 vCPUs (AMD EPYC).", "Together these used 58 vCPU-minutes."]}}